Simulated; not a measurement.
{"formula": "NiPdO3", "space_group": "C2/c", "property": "altermagnetism and spin splitting", "method": {"name": "r²SCAN+U (U = 2.4 eV on Ni)", "program": "dft", "known_error": "Its classing of a given order agreed with a second analysis for all 137 antiferromagnets in our tests, and r²SCAN overstated the largest splitting by 40% in the one metal that we set against photoemission (Yang et al., arXiv:2405.12575)."}, "notes": ["These values belong to the calculated collinear order, which may well not be the real one, and another order would have others.", "In the calculated order, spins are opposed in all of the Ni–Ni pairs at 3.15 Å and in none at 3.58 Å. The real crystal's pattern can be another.", "The remaining notes are on the crystal's structure and ground state.", "In our tests on oxides of divalent Mn or Ni, the gap in r²SCAN with a U was mostly too narrow, by up to 1.8 eV.", "r²SCAN+U can choose the wrong magnetic order, or give one to a crystal that really has none."], "caution": "Some of these results are doubtful; see the notes after them.", "values": {"is_altermagnet": true, "largest_spin_moment_within_a_sphere_μB": 1.58, "wave_type": "d", "mean_splitting_in_the_top_1_eV_of_filled_states_eV": 0.053, "mean_splitting_in_the_bottom_1_eV_of_empty_states_eV": 0.035, "largest_splitting_in_those_filled_states_eV": 0.241, "is_clearly_below_other_sorts_of_order": false, "best_other_order_less_best_altermagnet_meV_per_magnetic_atom": 0.4}, "structure": {"cell": {"a": 9.799, "b": 8.723, "c": 5.277, "beta": 94.16}, "sites": [["Ni", "8f", 0.19, 0.0986, 0.2922], ["Pd", "4e", 0, 0.4116, 0.25], ["Pd", "4e", 0, 0.7672, 0.25], ["O", "8f", 0.1057, 0.2539, 0.0851], ["O", "8f", 0.1077, 0.4152, 0.5942], ["O", "8f", 0.134, 0.0889, 0.6284]], "relaxed_in": "r²SCAN+U (U = 2.4 eV on Ni)", "starting_structure": "a calculated one from the Alexandria database"}, "ground_state": {"method": "r²SCAN+U", "program": "dft", "energy_above_hull_meV_per_atom": 151, "magnetic_order": "antiferromagnetic"}, "notes_on_the_results": {"notes": ["It is an altermagnet, of d-wave type. No translation or inversion takes one spin's atoms to the other's, but a twofold rotation does. So the two spins' bands are split, with a sign that changes across two surfaces through Γ. Of the orders that were searched, the best that isn't an altermagnet lies within 1 meV per Ni of it, which is too close to rank. That compares the best order of each sort on the structure and k-points of the search's rougher runs, and so leaves out what each gains by relaxing. An order that alternates from cell to cell is no altermagnet. For each of the 5 distinct ways to double the cell, the one that is most like this order was also run, with no atom moved from this order's own relaxed structure. The lowest of those, which alternates across the (110) planes, lies within 1 meV per Ni of it, which is too close to rank. The energy that is given for the best other order counts the lowest of the doubled cells too.", "The splittings leave out spin–orbit coupling, and are between each band and the same band of the other spin at its k-point. A mean splitting is over a mesh of 1,009 k-points that is skewed to keep off the planes where symmetry allows no splitting. The largest splitting found in the top 1 eV of the filled states is 0.24 eV, between −1.03 and −0.79 eV from the valence top, at a point near k = (0.43, 0.27, 0.28). Bands are paired in order of energy, which understates a splitting where they cross. Here k is in the reciprocal axes of the conventional cell.", "The remaining notes are on the crystal's structure and ground state.", "The crystal lies 151 meV per atom above another structure of this formula, one built by analogy with a form of NiVO₃, in space group R-3."]}, "run_times": {"this_property": ["r²SCAN+U single point with band energies, 2 runs (20 atoms, 180 k-points, bands at 252 k-points, spin-polarised): 60 s to 1.7 min each on 16 vCPUs (Intel Xeon).", "r²SCAN+U single point, 6 runs (spin-polarised): from 25 s (20 atoms, 96 k-points) to 95 s (40 atoms, 48 k-points) on 16 vCPUs (Intel Xeon), summing to 6.7 min.", "Together these used 2.5 vCPU-hours."]}}